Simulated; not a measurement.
{"formula": "Cu2AuSi", "space_group": "Pnma", "property": "Mössbauer parameters", "of": {"nucleus": "197Au"}, "method": {"name": "r²SCAN", "program": "dft", "known_error": "Those of linear gold(I) were 11 to 38% too small, and those of square-planar gold(III) up to 1.9 mm/s off, most of all where the measured one is near zero."}, "notes": ["Spin–orbit coupling is left out, which can move the gradients at and beside Au. In our tests it moved some heavy elements' by next to nothing, and Bi's in Bi₂Se₃ by over half."], "structure": {"cell": {"a": 7.013, "b": 7.152, "c": 4.486}, "sites": [["Cu", "8d", 0.1631, 0.0654, 0.089], ["Au", "4c", 0.0133, 0.25, 0.5841], ["Si", "4c", 0.3599, 0.25, 0.422]], "relaxed_in": "r²SCAN", "starting_structure": "a calculated one from the Alexandria database"}, "values": {"sites": {"Au": {"isomer_shift_mm_per_s": null, "quadrupole_splitting_mm_per_s": -1.72, "Vzz_1e21_V_per_m2": -15.3, "asymmetry": 0.6, "Vzz_axis": "at 15° to its shortest bond (to Si)"}}}, "ground_state": {"method": "r²SCAN", "program": "dft", "energy_above_hull_meV_per_atom": 57, "magnetic_order": "none"}, "notes_on_the_results": {"notes": ["The parameters are for atoms at rest. Velocities are for the γ ray of 77.3 keV. The splitting has the sign of eQVzz, for the ground level's tabulated quadrupole moment Q of +547 mb (Stone, IAEA, INDC(NDS)-0833, 2021).", "At Au the isomer shift comes out as +2.24 mm/s.", "By Löwdin's projections in the DFT code, Au's d orbitals hold 9.65 electrons, and dxy + dx²−y² − (dxz + dyz)/2 − dz² is +0.10, with z along the axis of Vzz. These counts move charge from anions to cations, so they compare only between sites with like neighbours, and to about 0.03 electron. A positive imbalance makes Vzz more positive, but uneven p orbitals, which aren't counted, often outweigh it.", "The isomer shift is against a source in Pt, from the density at the nucleus by a straight line that is fitted to the measured shifts of 12 sites. It misses those by nearly a fifth of their range, so the shift isn't given as a value."]}, "run_times": {"this_property": ["r²SCAN single point with electric field gradients (16 atoms, 840 k-points): 2.6 min on 4 vCPUs (Intel Xeon).", "r²SCAN single point with electric field gradients on a coarser k-mesh as a check (16 atoms, 400 k-points): 39 s on 4 vCPUs (Intel Xeon).", "r²SCAN single point (16 atoms, 400 k-points): 27 s on 16 vCPUs (Intel Xeon).", "Together these used 20 vCPU-minutes."]}}